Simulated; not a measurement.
{"formula": "SnTe5", "space_group": "C2/m", "property": "band gap", "method": {"name": "HSE06, without phonons or spin–orbit coupling, but for the values that name the coupling", "program": "dft", "known_error": "In our tests HSE06 closed several narrow gaps, of up to 0.3 eV, and an optical one of 0.75 eV. A zero can also be false where the real crystal has a lower symmetry."}, "notes": ["The calculation keeps the crystal's symmetry, so it could miss a gap that needs orbitals or charges to order, or atoms to pair."], "caution": "The crystal's structure or ground state is in some doubt; see the notes after the results.", "structure": {"cell": {"a": 13.623, "b": 4.165, "c": 7.114, "beta": 100.37}, "sites": [["Sn", "2a", 0, 0, 0], ["Te", "2d", 0, 0.5, 0.5], ["Te", "4i", 0.1359, 0, 0.3772], ["Te", "4i", 0.3666, 0, 0.1132]], "relaxed_in": "r²SCAN+rVV10", "starting_structure": "a calculated one from the Open Quantum Materials Database"}, "values": {"band_gap_eV": 0.0, "band_gap_with_spin_orbit_eV": 0.0}, "ground_state": {"method": "r²SCAN+rVV10", "program": "dft", "energy_above_hull_meV_per_atom": 60, "band_gap_eV": 0.0, "band_gap_with_spin_orbit_eV": 0.0, "magnetic_order": "none"}, "notes_on_the_results": {"notes": ["The valence and conduction bands overlap, by at least 0.48 eV.", "When HSE06 is made self-consistent with spin–orbit coupling, any gap is still under 0.05 eV.", "The remaining notes are on the crystal's structure and ground state.", "The crystal's relaxation began in space group P-1 with 6 atoms in the primitive cell, and ended within 0.03 Å of the higher symmetry of space group C2/m.", "Another structure of this formula, one from Alexandria in space group P2/m, lies 17 meV per atom below the crystal."]}, "run_times": {"this_property": ["HSE06 single point with band energies (6 atoms, 84 k-points, bands at 12 k-points): 28 s on 16 vCPUs (AMD EPYC).", "HSE06+SOC single point with band energies (6 atoms, 84 k-points, bands at 3 k-points): 2.9 min on 16 vCPUs (AMD EPYC).", "Together these used 53 vCPU-minutes."]}}